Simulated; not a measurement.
{"material": "amorphous Zn₀.₉Ti₀.₁O₁.₁ on monolayer MoS₂", "family": "amorphous insulators on monolayer channels", "design": {"channel": "MoS2", "host": "Zn", "guest": "Ti", "share": 0.1, "nitrogen": 0}, "what": "one periodic stack of amorphous Zn₀.₉Ti₀.₁O₁.₁ and monolayer MoS₂, with two interfaces", "formula": "Mo12Ti7Zn63H8O81S24", "method": "A stack is periodic, with one perfect trigonal prismatic sheet of 12 formula units between the two faces of a film of the insulator. The film was melted and quenched alone by the learned potential PET-MAD, with every mass set to 25 u, and four hydrogens on each face, which extra anions balance (two H₂O in an oxide). Restraints kept it within 21 Å, the anions apart, and each hydrogen on an anion near its face. That potential, with D3's dispersion, laid the sheet on the film and set the stack's height. Then r²SCAN+rVV10 relaxed its atoms for up to about eight steps at Γ, and r²SCAN at one other k-point lined up the sheet and the film's middle by the potentials at their atoms. The insulator's edges are medians over 6 cells of the glass alone, which PET-MAD quenched and r²SCAN relaxed. They are from PBE0 with 1/ε∞ of exact exchange, in one snapshot of PET-MAD's zero-point and 300 K vibrations. The sheet is cut from the 2H crystal, as r²SCAN+rVV10 relaxes that. Its edges are the free sheet's in HSE06, each moved as spin–orbit coupling moves r²SCAN's. The code is our DFT code, but for the crystal, the spin–orbit shifts and the glass's ε∞, which are VASP's.", "check_against_measurements": {"summary": "This method failed its check, against 20 barriers for holes by photoemission on MoS₂ and WS₂ of one or more layers. A change of insulator was 1.31 eV off (root mean square), where 0.5 was allowed and predicting no change gives 1.28. The values were 1.0 eV off, and the worst, one each of TiO₂ and ZnO, 2.5 eV. Three changes of channel on silica were 0.95 eV off, against 0.57. Six conduction edges by internal photoemission were from 0.4 eV too low to 1.4 eV too high. These figures are from before hydrogen was tethered to the anions in the melt. The channel's gap, which the barrier for electrons subtracts, is unchecked, as are the density, the permittivity and the bonds.", "properties": {}}, "caveats": ["The barriers rest on the dipoles of the film's faces, which the potential and the assumed amount of hydrogen set, and the standard errors leave that out. The potential feels no long-range field, and nothing keeps a film unpolarised. So a stack's barriers are for the film's middle, between faces whose own can differ by 2 eV. An insulator that is grown on a sheet may meet it quite differently, and its screening of the sheet's gap isn't included.", "A stack has a gap if r²SCAN gives it over 0.3 eV at its one k-point. The others are averaged in, and the mean is unsound if they are the majority.", "By our own rule, a cell is partly crystallised if its cations' strongest Bragg peak is over half a perfect crystal's. Glassy ones have 0.15 to 0.4 of it, and some lie between.", "The hybrid's gaps of these glasses can miss those of real films by about 2 eV either way. Silica's is 9.9 eV against a measured 8.9 (Afanas'ev and Stesmans, 2000).", "The quick quench leaves defects in some films, such as molecules of water, or silicon with under four anions."], "against_photoemission": "This very pair wasn't compared. In the check's ZnO on multilayer MoS₂, the barrier for holes is 2.50 eV below one group's measured value. This design may miss by another amount.", "this_stack": {"electron_barrier_ev": 0.758, "hole_barrier_ev": 0.535, "r2scan_gap_at_one_k_point_ev": 1.265}, "mean_of_all_stacks": {"electron_barrier_ev": 0.715, "hole_barrier_ev": 0.578, "percent_with_a_gap": 100.0}, "partly_crystallised": false, "strongest_bragg_peak_of_the_cations": 0.144, "closest_pair_across_without_hydrogen": {"atoms": "S–O", "angstrom": 2.77}, "hydrogens_on_no_anion": 0, "oxygens_with_two_or_more_hydrogens": 0, "quench_ps": 16.2, "structure_from_learned_potential": {"lattice_angstrom": [[11.0, 0.0, 0.0], [-5.5, 9.526, 0.0], [0.0, 0.0, 27.061]], "sites_fractional": [["Mo", 0.1913, 0.6983, 0.0642], ["S", 0.8595, 0.3683, 0.0063], ["S", 0.856, 0.3682, 0.1188], ["Mo", 0.3575, 0.0321, 0.0632], ["S", 0.0259, 0.6995, 0.0064], ["S", 0.0244, 0.6986, 0.1218], ["Mo", 0.1921, 0.1987, 0.0631], ["S", 0.858, 0.865, 0.0065], ["S", 0.8581, 0.8658, 0.1216], ["Mo", 0.3575, 0.5321, 0.0639], ["S", 0.0248, 0.1989, 0.0063], ["S", 0.0265, 0.1987, 0.1205], ["Mo", 0.5248, 0.8655, 0.064], ["S", 0.1919, 0.533, 0.0063], ["S", 0.1911, 0.5313, 0.1215], ["Mo", 0.5241, 0.3665, 0.0631], ["S", 0.1908, 0.0312, 0.0059], ["S", 0.1927, 0.0338, 0.1209], ["Mo", 0.6911, 0.6991, 0.064], ["S", 0.3573, 0.3667, 0.0059], ["S", 0.3574, 0.3652, 0.1209], ["Mo", 0.8587, 0.0318, 0.064], ["S", 0.5245, 0.6987, 0.0066], ["S", 0.5244, 0.699, 0.1214], ["Mo", 0.6909, 0.1992, 0.0627], ["S", 0.3577, 0.8646, 0.0066], ["S", 0.3585, 0.867, 0.1211], ["Mo", 0.858, 0.5349, 0.0634], ["S", 0.5247, 0.2002, 0.0056], ["S", 0.5245, 0.1994, 0.1202], ["Mo", 0.0251, 0.8654, 0.0641], ["S", 0.6919, 0.5345, 0.0062], ["S", 0.6902, 0.5322, 0.121], ["Mo", 0.0255, 0.3662, 0.0635], ["S", 0.6929, 0.0317, 0.0064], ["S", 0.6922, 0.0343, 0.1211], ["Zn", 0.9134, 0.3965, 0.852], ["O", 0.1766, 0.6427, 0.2406], ["O", 0.1902, 0.8488, 0.3518], ["O", 0.1132, 0.3959, 0.2993], ["Zn", 0.3195, 0.5213, 0.3093], ["Zn", 0.0398, 0.7045, 0.2347], ["Ti", 0.0828, 0.2844, 0.4534], ["Zn", 0.6626, 0.4748, 0.6121], ["Zn", 0.463, 0.3466, 0.8355], ["O", 0.9752, 0.622, 0.5002], ["O", 0.5011, 0.6403, 0.2829], ["Zn", 0.4701, 0.0949, 0.5981], ["O", 0.4011, 0.7129, 0.6348], ["O", 0.2114, 0.2602, 0.7241], ["O", 0.26, 0.0097, 0.7477], ["Zn", 0.6573, 0.9621, 0.7485], ["O", 0.7289, 0.8214, 0.6368], ["O", 0.6076, 0.2397, 0.7171], ["Zn", 0.6256, 0.6476, 0.8031], ["O", 0.7989, 0.2976, 0.9014], ["O", 0.2602, 0.3334, 0.4451], ["Zn", 0.0114, 0.7341, 0.3843], ["Zn", 0.5768, 0.0902, 0.3117], ["O", 0.0285, 0.1218, 0.2707], ["O", 0.8759, 0.7235, 0.3211], ["Zn", 0.0779, 0.2213, 0.8464], ["Zn", 0.9366, 0.9142, 0.3596], ["Zn", 0.9417, 0.583, 0.6637], ["O", 0.3835, 0.6242, 0.4892], ["Zn", 0.3191, 0.7287, 0.6975], ["Zn", 0.5902, 0.4069, 0.7173], ["O", 0.5036, 0.8886, 0.3282], ["Zn", 0.6364, 0.8387, 0.2965], ["O", 0.2138, 0.3527, 0.6287], ["Zn", 0.3845, 0.3022, 0.5581], ["O", 0.9952, 0.8191, 0.7611], ["Zn", 0.0459, 0.3809, 0.6375], ["Zn", 0.0633, 0.4485, 0.3623], ["O", 0.0125, 0.2309, 0.3776], ["O", 0.4289, 0.215, 0.3927], ["Zn", 0.0061, 0.2012, 0.7321], ["O", 0.7932, 0.3149, 0.5422], ["O", 0.2676, 0.2853, 0.8253], ["O", 0.759, 0.9097, 0.2395], ["O", 0.8743, 0.3932, 0.644], ["O", 0.0406, 0.3881, 0.7158], ["Zn", 0.2703, 0.0286, 0.3873], ["Zn", 0.4783, 0.026, 0.8377], ["O", 0.7643, 0.9103, 0.3542], ["O", 0.3176, 0.8506, 0.8364], ["O", 0.537, 0.2213, 0.8308], ["Zn", 0.9285, 0.9157, 0.2454], ["O", 0.9708, 0.0944, 0.468], ["Zn", 0.3936, 0.7596, 0.7982], ["O", 0.5178, 0.1058, 0.51], ["O", 0.5607, 0.0538, 0.906], ["Zn", 0.6144, 0.269, 0.9032], ["O", 0.0805, 0.8884, 0.2387], ["O", 0.7928, 0.5826, 0.7137], ["O", 0.5326, 0.3884, 0.9034], ["O", 0.9235, 0.1658, 0.6077], ["O", 0.2687, 0.606, 0.3637], ["Zn", 0.8135, 0.1158, 0.3592], ["O", 0.2881, 0.5893, 0.7559], ["O", 0.144, 0.7334, 0.6721], ["O", 0.7241, 0.3677, 0.4522], ["Zn", 0.3211, 0.4277, 0.7643], ["Zn", 0.6843, 0.2475, 0.7835], ["O", 0.0795, 0.457, 0.4365], ["Zn", 0.798, 0.946, 0.4987], ["O", 0.5535, 0.3004, 0.581], ["O", 0.4968, 0.3569, 0.4934], ["Zn", 0.0799, 0.0137, 0.4954], ["O", 0.512, 0.4624, 0.7726], ["O", 0.4134, 0.4885, 0.557], ["O", 0.9183, 0.8793, 0.5324], ["Zn", 0.5104, 0.8277, 0.4987], ["Zn", 0.9388, 0.5091, 0.5602], ["Zn", 0.3986, 0.5327, 0.6258], ["O", 0.9312, 0.2796, 0.2058], ["Ti", 0.5031, 0.5346, 0.4833], ["O", 0.0047, 0.0883, 0.7889], ["O", 0.8969, 0.524, 0.2588], ["Zn", 0.9217, 0.4798, 0.4513], ["O", 0.1278, 0.0554, 0.3483], ["O", 0.5391, 0.5588, 0.4138], ["O", 0.7696, 0.1762, 0.2959], ["O", 0.8153, 0.0914, 0.7059], ["Zn", 0.1819, 0.9912, 0.601], ["O", 0.0802, 0.6537, 0.779], ["Ti", 0.0871, 0.492, 0.7699], ["O", 0.0228, 0.94, 0.6456], ["Zn", 0.0899, 0.2185, 0.5712], ["Zn", 0.5462, 0.9325, 0.4049], ["O", 0.5138, 0.7117, 0.8365], ["Zn", 0.6292, 0.2812, 0.3924], ["O", 0.6557, 0.9386, 0.5466], ["O", 0.2274, 0.0132, 0.4596], ["Zn", 0.2441, 0.5103, 0.5401], ["Zn", 0.1095, 0.8853, 0.6977], ["Zn", 0.8823, 0.9025, 0.7736], ["O", 0.8525, 0.614, 0.6035], ["Zn", 0.186, 0.8538, 0.7934], ["Zn", 0.4314, 0.0596, 0.7102], ["O", 0.2918, 0.9128, 0.5711], ["O", 0.315, 0.3399, 0.3219], ["O", 0.5455, 0.5031, 0.6619], ["Zn", 0.276, 0.2375, 0.6619], ["Zn", 0.5849, 0.8705, 0.6144], ["Zn", 0.2762, 0.6332, 0.4342], ["O", 0.8965, 0.788, 0.4213], ["Zn", 0.7518, 0.1069, 0.8772], ["O", 0.9256, 0.1087, 0.8904], ["O", 0.9401, 0.533, 0.3693], ["O", 0.3753, 0.8413, 0.4489], ["O", 0.611, 0.063, 0.6279], ["Zn", 0.6837, 0.6901, 0.6905], ["O", 0.6525, 0.1231, 0.3859], ["O", 0.0896, 0.3346, 0.519], ["Zn", 0.8807, 0.0129, 0.6519], ["O", 0.6482, 0.4169, 0.3371], ["Zn", 0.3104, 0.7792, 0.3353], ["Zn", 0.846, 0.1114, 0.2466], ["O", 0.6707, 0.647, 0.5043], ["O", 0.786, 0.633, 0.8225], ["Zn", 0.8677, 0.7096, 0.4904], ["Ti", 0.8844, 0.6172, 0.7745], ["O", 0.076, 0.3956, 0.8267], ["Ti", 0.8259, 0.5416, 0.3188], ["O", 0.3405, 0.1071, 0.6512], ["O", 0.4564, 0.895, 0.7337], ["Ti", 0.1221, 0.2234, 0.3233], ["Zn", 0.695, 0.751, 0.4065], ["Zn", 0.0145, 0.4348, 0.2503], ["Zn", 0.2355, 0.7376, 0.6042], ["O", 0.6521, 0.8708, 0.4473], ["Zn", 0.3287, 0.9421, 0.4977], ["O", 0.1248, 0.5462, 0.5854], ["O", 0.675, 0.0724, 0.8089], ["Zn", 0.7573, 0.1398, 0.5707], ["Zn", 0.7464, 0.2149, 0.6727], ["Zn", 0.8674, 0.7963, 0.5964], ["Zn", 0.2067, 0.1331, 0.7763], ["Ti", 0.6315, 0.2882, 0.5113], ["O", 0.4053, 0.0934, 0.2929], ["Zn", 0.1996, 0.9774, 0.2933], ["O", 0.2029, 0.1355, 0.5541], ["O", 0.6941, 0.7974, 0.7507], ["O", 0.8615, 0.428, 0.7864], ["Zn", 0.4727, 0.4049, 0.3664], ["Zn", 0.3439, 0.2191, 0.4545], ["H", 0.2398, 0.664, 0.2131], ["H", 0.8545, 0.2837, 0.1904], ["H", 0.5263, 0.6032, 0.2552], ["H", 0.4265, 0.1897, 0.2953], ["H", 0.5926, 0.4807, 0.9166], ["H", 0.4822, 0.6847, 0.8699], ["H", 0.5049, 0.9825, 0.9298], ["H", 0.9496, 0.1312, 0.9249]]}, "structure_after_r2scan": {"lattice_angstrom": [[11.0, 0.0, 0.0], [-5.5, 9.526, 0.0], [0.0, 0.0, 27.061]], "sites_fractional": [["Mo", 0.2455, 0.7711, 0.0682], ["S", 0.9139, 0.4397, 0.0093], ["S", 0.9134, 0.4415, 0.1239], ["Mo", 0.4132, 0.1054, 0.0677], ["S", 0.0809, 0.7734, 0.0099], ["S", 0.0787, 0.7711, 0.1257], ["Mo", 0.2471, 0.272, 0.0673], ["S", 0.9136, 0.9385, 0.0105], ["S", 0.9136, 0.9388, 0.1259], ["Mo", 0.4135, 0.6055, 0.0679], ["S", 0.0795, 0.2715, 0.0098], ["S", 0.0814, 0.2726, 0.1251], ["Mo", 0.5799, 0.938, 0.0679], ["S", 0.2469, 0.6057, 0.0102], ["S", 0.2457, 0.6041, 0.1258], ["Mo", 0.5801, 0.439, 0.0671], ["S", 0.2466, 0.105, 0.0099], ["S", 0.2473, 0.1062, 0.1257], ["Mo", 0.7462, 0.7722, 0.068], ["S", 0.4132, 0.4395, 0.0098], ["S", 0.4138, 0.4384, 0.1253], ["Mo", 0.9134, 0.1054, 0.0681], ["S", 0.5799, 0.7719, 0.01], ["S", 0.5798, 0.7719, 0.126], ["Mo", 0.7472, 0.2722, 0.067], ["S", 0.4117, 0.9369, 0.011], ["S", 0.413, 0.9387, 0.1258], ["Mo", 0.9131, 0.6066, 0.0668], ["S", 0.5798, 0.2715, 0.0094], ["S", 0.5809, 0.2727, 0.1249], ["Mo", 0.0806, 0.9391, 0.0681], ["S", 0.7459, 0.6065, 0.0095], ["S", 0.7465, 0.6051, 0.1253], ["Mo", 0.0796, 0.4386, 0.0674], ["S", 0.7472, 0.1043, 0.01], ["S", 0.7457, 0.1051, 0.1251], ["Zn", 0.916, 0.3943, 0.8527], ["O", 0.1674, 0.6636, 0.2561], ["O", 0.1627, 0.8238, 0.3472], ["O", 0.1184, 0.3925, 0.2977], ["Zn", 0.3247, 0.5099, 0.3155], ["Zn", 0.9795, 0.6821, 0.2527], ["Ti", 0.0649, 0.2565, 0.4473], ["Zn", 0.6494, 0.4625, 0.6108], ["Zn", 0.4579, 0.338, 0.8357], ["O", 0.9513, 0.5937, 0.4995], ["O", 0.5055, 0.6279, 0.2881], ["Zn", 0.4586, 0.0749, 0.5948], ["O", 0.3869, 0.6926, 0.6332], ["O", 0.2036, 0.2451, 0.724], ["O", 0.2509, 0.9953, 0.7465], ["Zn", 0.6497, 0.9521, 0.7487], ["O", 0.7163, 0.8045, 0.6355], ["O", 0.5984, 0.2248, 0.7167], ["Zn", 0.6172, 0.6358, 0.8019], ["O", 0.804, 0.3014, 0.9037], ["O", 0.2402, 0.3052, 0.4368], ["Zn", 0.9722, 0.7074, 0.3714], ["Zn", 0.5519, 0.07, 0.3106], ["O", 0.0198, 0.1217, 0.2659], ["O", 0.839, 0.6539, 0.313], ["Zn", 0.0739, 0.211, 0.8464], ["Zn", 0.936, 0.9442, 0.3829], ["Zn", 0.9274, 0.567, 0.6634], ["O", 0.3657, 0.5973, 0.4864], ["Zn", 0.3114, 0.7155, 0.6962], ["Zn", 0.5809, 0.3924, 0.7164], ["O", 0.4786, 0.8663, 0.3234], ["Zn", 0.6246, 0.8325, 0.2932], ["O", 0.1989, 0.3291, 0.6284], ["Zn", 0.3693, 0.2797, 0.5573], ["O", 0.9848, 0.8048, 0.7614], ["Zn", 0.0321, 0.3614, 0.6364], ["Zn", 0.0577, 0.4354, 0.3609], ["O", 0.9947, 0.2153, 0.3723], ["O", 0.4067, 0.1772, 0.393], ["Zn", 0.9985, 0.1887, 0.7322], ["O", 0.7757, 0.2903, 0.5419], ["O", 0.2622, 0.2716, 0.8255], ["O", 0.7436, 0.9174, 0.2362], ["O", 0.8627, 0.3784, 0.6424], ["O", 0.0326, 0.3746, 0.7145], ["Zn", 0.247, 0.9918, 0.3872], ["Zn", 0.4727, 0.0168, 0.8401], ["O", 0.7607, 0.8957, 0.3501], ["O", 0.3126, 0.8413, 0.8368], ["O", 0.5338, 0.2133, 0.8321], ["Zn", 0.9101, 0.9179, 0.2457], ["O", 0.9538, 0.0525, 0.4524], ["Zn", 0.386, 0.7487, 0.7976], ["O", 0.4967, 0.0845, 0.5143], ["O", 0.5625, 0.0581, 0.9079], ["Zn", 0.6205, 0.2754, 0.9016], ["O", 0.0483, 0.8701, 0.2406], ["O", 0.7832, 0.5675, 0.7143], ["O", 0.5534, 0.4094, 0.9002], ["O", 0.9088, 0.1465, 0.6073], ["O", 0.2596, 0.5975, 0.3632], ["Zn", 0.794, 0.0974, 0.3548], ["O", 0.2802, 0.5771, 0.7552], ["O", 0.1326, 0.715, 0.6712], ["O", 0.7065, 0.3418, 0.4522], ["Zn", 0.3137, 0.4153, 0.7626], ["Zn", 0.6774, 0.2363, 0.7829], ["O", 0.0655, 0.4331, 0.4361], ["Zn", 0.7769, 0.914, 0.4912], ["O", 0.5428, 0.288, 0.5803], ["O", 0.476, 0.3327, 0.4917], ["Zn", 0.0648, 0.9953, 0.496], ["O", 0.5037, 0.4495, 0.7718], ["O", 0.3928, 0.4635, 0.5549], ["O", 0.899, 0.8589, 0.529], ["Zn", 0.4939, 0.8031, 0.4957], ["Zn", 0.9191, 0.4849, 0.5603], ["Zn", 0.3824, 0.5115, 0.6235], ["O", 0.9196, 0.2881, 0.204], ["Ti", 0.4887, 0.5129, 0.4807], ["O", 0.9977, 0.0762, 0.7896], ["O", 0.8764, 0.4822, 0.2534], ["Zn", 0.9059, 0.4584, 0.4483], ["O", 0.1133, 0.0459, 0.3484], ["O", 0.525, 0.529, 0.411], ["O", 0.7486, 0.173, 0.2953], ["O", 0.8074, 0.0784, 0.7061], ["Zn", 0.1695, 0.9663, 0.6014], ["O", 0.0724, 0.6417, 0.7791], ["Ti", 0.0795, 0.4796, 0.7686], ["O", 0.0107, 0.9232, 0.6456], ["Zn", 0.0771, 0.1936, 0.5729], ["Zn", 0.518, 0.8936, 0.3991], ["O", 0.504, 0.6971, 0.836], ["Zn", 0.606, 0.243, 0.3953], ["O", 0.6422, 0.9166, 0.5426], ["O", 0.2073, 0.9875, 0.4592], ["Zn", 0.2203, 0.4753, 0.5348], ["Zn", 0.097, 0.8663, 0.6976], ["Zn", 0.8739, 0.8914, 0.7727], ["O", 0.8405, 0.6002, 0.6033], ["Zn", 0.1808, 0.8411, 0.7925], ["Zn", 0.4221, 0.0445, 0.7085], ["O", 0.2736, 0.8852, 0.5706], ["O", 0.3081, 0.3223, 0.3193], ["O", 0.5336, 0.4885, 0.6616], ["Zn", 0.2641, 0.2159, 0.6616], ["Zn", 0.5713, 0.8499, 0.6115], ["Zn", 0.2577, 0.6164, 0.4333], ["O", 0.8712, 0.7587, 0.4167], ["Zn", 0.7506, 0.1075, 0.8778], ["O", 0.9265, 0.115, 0.8941], ["O", 0.9185, 0.4979, 0.3684], ["O", 0.3588, 0.8209, 0.4492], ["O", 0.5979, 0.0426, 0.6266], ["Zn", 0.6723, 0.6752, 0.6899], ["O", 0.6318, 0.0886, 0.3856], ["O", 0.0709, 0.2886, 0.5144], ["Zn", 0.8669, 0.9947, 0.6522], ["O", 0.618, 0.3606, 0.3342], ["Zn", 0.2782, 0.7488, 0.3213], ["Zn", 0.8369, 0.1199, 0.2458], ["O", 0.6545, 0.6234, 0.5035], ["O", 0.775, 0.6177, 0.8232], ["Zn", 0.8507, 0.6868, 0.4865], ["Ti", 0.8753, 0.6038, 0.7751], ["O", 0.0716, 0.3848, 0.8253], ["Ti", 0.7967, 0.4737, 0.3156], ["O", 0.3321, 0.0887, 0.6493], ["O", 0.4479, 0.881, 0.7336], ["Ti", 0.1142, 0.2116, 0.3202], ["Zn", 0.6729, 0.721, 0.3965], ["Zn", 0.0331, 0.4436, 0.2487], ["Zn", 0.2186, 0.7089, 0.6022], ["O", 0.6274, 0.8336, 0.4417], ["Zn", 0.3105, 0.9194, 0.4977], ["O", 0.1088, 0.5176, 0.5815], ["O", 0.6687, 0.0621, 0.8102], ["Zn", 0.7439, 0.1147, 0.5682], ["Zn", 0.7337, 0.1984, 0.67], ["Zn", 0.8538, 0.7812, 0.5939], ["Zn", 0.2002, 0.1195, 0.7763], ["Ti", 0.6152, 0.2679, 0.5118], ["O", 0.384, 0.0742, 0.2875], ["Zn", 0.179, 0.9647, 0.2928], ["O", 0.1884, 0.1098, 0.5539], ["O", 0.6857, 0.7854, 0.75], ["O", 0.8548, 0.4158, 0.787], ["Zn", 0.4551, 0.3674, 0.3667], ["Zn", 0.3234, 0.1926, 0.4536], ["H", 0.228, 0.7107, 0.2283], ["H", 0.8427, 0.3074, 0.203], ["H", 0.5443, 0.5784, 0.2711], ["H", 0.4089, 0.1717, 0.2905], ["H", 0.6355, 0.5014, 0.8964], ["H", 0.4703, 0.6661, 0.869], ["H", 0.5126, 0.9926, 0.9342], ["H", 0.9527, 0.1569, 0.9266]]}, "definitions": "The barrier for holes is the channel's valence edge less the insulator's, and that for electrons is the insulator's conduction edge less the channel's. By our own rule, the glass's valence edge passes over one filled level for every 20 anions, which in oxides usually puts it 0.2 to 0.7 eV under the highest, and with nitrogen can put it further. Its conduction edge passes over up to as many empty levels that are spread over fewer than ten atoms.", "run_times": ["r²SCAN and HSE06 on the channel in our DFT code, 2 runs (3 to 12 atoms): 8 to 30 s each on 16 vCPUs (AMD EPYC, Intel Xeon).", "melt, quench and vibrations of the glass with PET-MAD, 6 runs (134 atoms): 3,195 to 3,720 s each on 4 vCPUs (AMD EPYC).", "r²SCAN relaxation of the glass in our DFT code, 6 runs (134 atoms): 201 to 1,244 s each on 16 vCPUs (AMD EPYC).", "levels of the glass in our DFT code, once with HSE06 and twice with dielectric-dependent PBE0, 6 runs (134 atoms): 561 to 861 s each on 16 vCPUs (AMD EPYC).", "melt and quench of the film with PET-MAD, 16 runs (159 atoms): 2,853 to 3,255 s each on 4 vCPUs (AMD EPYC).", "relaxation of the sheet on the film with PET-MAD and D3, 16 runs (195 atoms): 641 to 997 s each on 4 vCPUs (AMD EPYC).", "r²SCAN+rVV10 relaxation of the stack in our DFT code, 16 runs (195 atoms): 71 to 270 s each on 16 vCPUs (AMD EPYC, Intel Xeon)."]}